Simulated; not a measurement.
{"formula": "La2ZnO4", "space_group": "C2/m", "property": "Seebeck coefficient against doping and temperature", "of": {"carriers": "holes"}, "method": {"name": "Boltzmann equation at a constant relaxation time, on HSE06's bands with spin–orbit coupling, as our own script fitted them to its levels and r²SCAN's", "program": "The DFT code and BoltzTraP2 26.3.1", "known_error": "In our only tests with gaps over 1 eV in r²SCAN, on three oxides and TiCoSb, whose gaps reach 2.2 eV, it fell short of all 14 measured coefficients, typically by a third."}, "notes": ["BoltzTraP2 interpolated the bands from 182 k-points that symmetry leaves distinct, and misses further points near the edges by about 1 meV.", "Each mass is that of one parabolic band with as many holes and the same conductivity or Seebeck coefficient.", "The values without an axis are for grains of all orientations side by side. In so low a symmetry the axes are the conductivity's principal ones, which are found anew at each doping and temperature.", "While one sign of carrier conducts, the coefficient depends on how the relaxation time changes with energy, and not on its length. The second set of values has scattering in proportion to the density of states, which in doped crystals missed measurements by more, nearly always falling short, and sometimes had the wrong sign.", "Doping only moves the Fermi level in the static crystal's bands, which is crude at 10²¹ per cm³. Phonon drag and polarons are left out, and whether the crystal can be so doped or so heated isn't calculated.", "The remaining notes are on the crystal's structure and ground state.", "The gap in r²SCAN is typically 20 to 30% too narrow, by our tests."], "caution": "Some of these results are doubtful; see the notes after them.", "values": {"net_doping_per_cm3": [1e+18, 1e+19, 1e+20, 1e+21], "seebeck_coefficient_microvolt_per_K": {"300 K": [710, 512, 318, 141], "600 K": [794, 596, 398, 203], "900 K": [836, 638, 440, 243]}, "seebeck_coefficient_with_scattering_by_density_of_states_microvolt_per_K": {"300 K": [610, 413, 222, 67], "600 K": [727, 529, 332, 145], "900 K": [788, 590, 392, 199]}, "seebeck_coefficient_by_axis_microvolt_per_K": {"best conducting": {"300 K": [701, 503, 309, 135], "600 K": [783, 585, 387, 192], "900 K": [822, 623, 425, 227]}, "second": {"300 K": [705, 507, 312, 135], "600 K": [794, 596, 398, 221], "900 K": [852, 654, 456, 258]}, "third": {"300 K": [740, 542, 344, 157], "600 K": [813, 614, 416, 206], "900 K": [843, 645, 447, 251]}}, "conductivity_over_relaxation_time_1e18_per_ohm_m_s": {"300 K": [0.0092, 0.092, 0.9, 7.4], "600 K": [0.0052, 0.052, 0.52, 4.6], "900 K": [0.0036, 0.036, 0.36, 3.3]}, "conductivity_over_relaxation_time_by_axis_1e18_per_ohm_m_s": {"best conducting": {"300 K": [0.014, 0.14, 1.3, 11], "600 K": [0.0073, 0.073, 0.72, 6.3], "900 K": [0.0047, 0.047, 0.47, 4.3]}, "second": {"300 K": [0.0078, 0.078, 0.75, 6.0], "600 K": [0.0043, 0.043, 0.42, 3.8], "900 K": [0.0031, 0.031, 0.3, 2.9]}, "third": {"300 K": [0.006, 0.06, 0.6, 5.5], "600 K": [0.0041, 0.041, 0.41, 3.8], "900 K": [0.003, 0.03, 0.3, 2.8]}}, "fermi_level_below_the_valence_band_top_eV": {"300 K": [-0.15, -0.09, -0.02, 0.05], "600 K": [-0.37, -0.25, -0.13, 0.0], "900 K": [-0.61, -0.43, -0.25, -0.07]}, "conductivity_mass_in_electron_masses": {"300 K": [3.1, 3.1, 3.1, 3.8], "600 K": [5.4, 5.4, 5.4, 6.1], "900 K": [7.8, 7.8, 7.9, 8.5]}, "seebeck_mass_in_electron_masses": {"300 K": [5.4, 5.4, 5.4, 5.6], "600 K": [5.1, 5.1, 5.1, 4.9], "900 K": [4.7, 4.7, 4.7, 4.6]}, "highest_power_factor_over_relaxation_time_1e10_W_per_m_K2_s": {"300 K": 15, "600 K": 19, "900 K": 20}, "doping_at_that_power_factor_per_cm3": {"300 K": 7e+20, "600 K": 1e+21, "900 K": 1e+21}, "seebeck_coefficient_at_that_power_factor_microvolt_per_K": {"300 K": 168, "600 K": 203, "900 K": 243}, "gap_of_these_bands_eV": 4.62}, "structure": {"cell": {"a": 13.957, "b": 3.816, "c": 10.078, "beta": 118.47}, "sites": [["La", "4i", 0.1161, 0, 0.4512], ["La", "4i", 0.3482, 0, 0.1868], ["Zn", "4i", 0.341, 0, 0.7846], ["O", "4i", 0.0756, 0, 0.6561], ["O", "4i", 0.2588, 0, 0.3637], ["O", "4i", 0.2907, 0, 0.9221], ["O", "4i", 0.4447, 0, 0.7211]], "relaxed_in": "r²SCAN", "starting_structure": "a guess, made by putting other elements into another crystal's structure, and relaxing or resizing it with learned potentials"}, "ground_state": {"method": "r²SCAN", "program": "dft", "energy_above_hull_meV_per_atom": 47, "magnetic_order": "none"}, "notes_on_the_results": {"notes": ["The bands are r²SCAN's, corrected by a fit to HSE06's own levels at 41 k-points. Near the edges the fit misses a point that is left out of it by about 5 meV, on average.", "The bands have a gap of 4.62 eV, against a gap of 3.57 eV in r²SCAN with spin–orbit coupling. HSE06 places f bands only roughly, so these results would be unreliable if the narrow f bands of La lay near a band edge, which this calculation doesn't tell.", "Within 0.3 eV of their top, the valence bands have maxima at the zone-boundary point k = (0, 0, 0.5) (one valley), at a point near k = (1, 0.43, −0.5) (2 valleys, 0.02 eV lower), at a point near k = (1, 0.31, −0.5) (2 valleys, 0.10 eV lower), at the zone-boundary point k = (1, 0, 0) (one valley, 0.13 eV lower) and further off at other points. Here k is in the reciprocal axes of the conventional cell. Valleys with a barrier of under 15 meV between them count as one.", "The highest power factor is sought among the dopings of 10¹⁷ to 10²¹ per cm³ that give the coefficient the carriers' own sign, and leave the Fermi level within 0.5 eV of the gap. At 600 and 900 K it is still rising at one of those limits.", "The remaining notes are on the crystal's structure and ground state.", "Another structure of this formula, one from the Materials Project in space group Pnma, lies 10 meV per atom below the crystal."]}, "run_times": {"this_property": ["r²SCAN+SOC single point with band energies, 6 runs (14 atoms, 48 k-points): from 11 s (bands at 11 k-points) to 57 s (bands at 58 k-points) on 16 vCPUs, summing to 2.6 min.", "Gaussian-process model of a hybrid's correction to the bands, 3 runs: 2 to 3 s each on 4 vCPUs (AMD EPYC), summing to 7 s.", "HSE06+SOC single point with band energies, 2 runs (14 atoms, 24 k-points, light settings): 2.9 min (bands at 12 k-points) and 6.2 min (bands at 18 k-points) on 16 vCPUs (Intel Xeon).", "BoltzTraP2, band interpolation and Boltzmann transport (14 atoms, 13 bands, 182 irreducible k-points): 9 s on 4 vCPUs (AMD EPYC).", "BoltzTraP2, band interpolation and search for valleys (14 atoms, 13 bands, 182 irreducible k-points): 6 s on 4 vCPUs (AMD EPYC).", "Together these used 3.1 vCPU-hours."]}}